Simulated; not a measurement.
{"formula": "Ba2P6O17", "space_group": "P2_1/c", "property": "Bader charges", "method": {"name": "r²SCAN, with Bader's analysis of the density", "program": "our DFT code", "known_error": "In our tests on over 100 crystals, our DFT code's and VASP's mean charges of an element differed by 0.01 e in the median, and by about 0.3 e at most, in perchlorates, where our DFT code's match a calculation with all the electrons."}, "notes": ["Sites are numbered by element in the order of the structure's list, and are given only where an element's atoms differ by 0.05 e or more.", "A Bader charge is not an oxidation state: in a salt it's usually smaller, and in an alloy it also counts how the atoms share the space.", "Our own script averages the atoms' charges, and gives any maximum of the density on a bond between two like atoms of a non-metal or metalloid to those atoms.", "The remaining notes are on the crystal's structure and ground state.", "The gap in r²SCAN is typically 20 to 30% too narrow, by our tests."], "caution": "The crystal's structure or ground state is in some doubt; see the notes after the results.", "values": {"mean_charges_e": {"Ba": 1.75, "P": 3.88, "O": -1.57}, "charges_of_unlike_sites_e": {"O1": -1.64, "O2": -1.55, "O3": -1.59, "O4": -1.6, "O5": -1.56, "O6": -1.56, "O7": -1.6, "O8": -1.55, "O9": -1.54}, "mean_basin_volumes_Å3": {"Ba": 26.6, "P": 2.9, "O": 18.1}}, "structure": {"cell": {"a": 6.467, "b": 18.628, "c": 8.005, "beta": 109.6}, "sites": [["Ba", "4e", 0.418, 0.0773, 0.6535], ["P", "4e", 0.0155, 0.0314, 0.1879], ["P", "4e", 0.1581, 0.682, 0.0272], ["P", "4e", 0.1861, 0.6711, 0.4083], ["O", "2a", 0, 0, 0], ["O", "4e", -0.0393, 0.6362, 0.975], ["O", "4e", -0.0136, 0.6177, 0.3504], ["O", "4e", 0.0708, 0.7374, 0.4604], ["O", "4e", 0.1858, 0.5126, 0.2736], ["O", "4e", 0.2387, 0.0158, 0.3159], ["O", "4e", 0.2407, 0.6945, 0.2403], ["O", "4e", 0.3534, 0.6656, 0.9781], ["O", "4e", 0.381, 0.645, 0.5494]], "relaxed_in": "r²SCAN", "starting_structure": "a calculated one from the Materials Project"}, "ground_state": {"method": "r²SCAN", "program": "our DFT code", "energy_above_hull_meV_per_atom": 28, "magnetic_order": "none"}, "notes_on_the_results": {"notes": ["The basins leave out 17% of the cell, where the density is under 0.001 electrons per bohr³.", "The remaining notes are on the crystal's structure and ground state.", "The crystal's relaxation moved far from the starting structure.", "The crystal lies 28 meV per atom above another structure of this formula, one from the Materials Project in space group P2_1."]}, "run_times": {"this_property": ["Our DFT code, r²SCAN single point with Bader charges (50 atoms, 40 k-points): 62 s on 16 vCPUs (Intel Xeon)."]}}